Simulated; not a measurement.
{"formula": "Tl8I4Br3F", "space_group": "C2/m", "property": "electric field gradients and quadrupole couplings", "method": {"name": "r²SCAN+rVV10", "program": "dft", "known_error": "In our tests on 74 crystals, 83 quadrupole couplings of various elements lay typically 10% from the measured ones, and within 25% four times in five, though small ones can be far off."}, "notes": ["The gradients are for atoms at rest. Vzz is the tensor's principal value of largest size. A coupling is the size of eQVzz/h, for the isotope's tabulated quadrupole moment Q (Stone, IAEA, INDC(NDS)-0833, 2021). A site's number counts its element's sites in the structure's order.", "Spin–orbit coupling is left out, which can move the gradients at and beside Tl and I. In our tests it moved some heavy elements' by next to nothing, and Bi's in Bi₂Se₃ by over half.", "We haven't compared a gradient at Tl1, Tl2 and Tl3 with measurement, so the known error doesn't cover it.", "The remaining notes are on the crystal's structure and ground state.", "Without spin–orbit coupling, the gap in r²SCAN+rVV10 of a halide of Tl or Pb is typically about 10% too narrow.", "With spin–orbit coupling a gap in r²SCAN+rVV10 is usually too narrow, so it needn't be nearer the real one than the gap without."], "caution": "Some of these results are doubtful; see the notes after them.", "values": {"sites": {"Tl1": {"Vzz_1e21_V_per_m2": 2.99, "asymmetry": 0.09}, "Tl2": {"Vzz_1e21_V_per_m2": -1.07, "asymmetry": 0.87}, "Tl3": {"Vzz_1e21_V_per_m2": 4.32, "asymmetry": 0.24}, "I1": {"Vzz_1e21_V_per_m2": 13.8, "asymmetry": 0.14, "isotope": "127I", "quadrupole_coupling_size_MHz": 230, "highest_NQR_line_MHz": 68.7}, "I2": {"Vzz_1e21_V_per_m2": 10.0, "asymmetry": 0.7, "isotope": "127I", "quadrupole_coupling_size_MHz": 166, "highest_NQR_line_MHz": 46.3}, "I3": {"Vzz_1e21_V_per_m2": 5.26, "asymmetry": 0.49, "isotope": "127I", "quadrupole_coupling_size_MHz": 87.5, "highest_NQR_line_MHz": 25.1}, "Br1": {"Vzz_1e21_V_per_m2": -5.9, "asymmetry": 0.7, "Vzz_axis": "at 78° to its shortest bond (to Tl)", "isotope": "79Br", "quadrupole_coupling_size_MHz": 44.0, "highest_NQR_line_MHz": 23.7}, "Br2": {"Vzz_1e21_V_per_m2": -3.79, "asymmetry": 0.55, "Vzz_axis": "at 72° to its shortest bond (to Tl)", "isotope": "79Br", "quadrupole_coupling_size_MHz": 28.3, "highest_NQR_line_MHz": 14.8}, "F": {"Vzz_1e21_V_per_m2": -1.73, "asymmetry": 0.14}}}, "structure": {"cell": {"a": 15.933, "b": 9.435, "c": 9.372, "beta": 123.62}, "sites": [["Tl", "4i", 0.2545, 0, 0.2416], ["Tl", "4i", 0.2421, 0, 0.757], ["Tl", "8j", 0.0068, 0.2864, 0.7092], ["I", "2a", 0, 0, 0], ["I", "2b", 0, 0.5, 0], ["I", "4f", 0.25, 0.25, 0.5], ["Br", "2c", 0, 0, 0.5], ["Br", "4e", 0.25, 0.25, 0], ["F", "2d", 0, 0.5, 0.5]], "relaxed_in": "r²SCAN+rVV10", "starting_structure": "a calculated one from the Alexandria database"}, "ground_state": {"method": "r²SCAN+rVV10", "program": "dft", "energy_above_hull_meV_per_atom": 60, "magnetic_order": "none"}, "notes_on_the_results": {"notes": ["By Löwdin's projections, Br1's p orbital along the axis of Vzz holds 1.83 electrons, and the two across it 1.76 each on average; Br2's p orbital along the axis of Vzz holds 1.81 electrons, and the two across it 1.76 each on average. These counts move charge from anions to cations, so they compare only between sites with like neighbours, and to about 0.03 electron. In our tests an imbalance of under 0.2 electron followed the gradient poorly.", "Where the asymmetry is near 1, Vzz's sign and axis say little."]}, "run_times": {"this_property": ["r²SCAN+rVV10 single point with electric field gradients (16 atoms, 4×4×4 k-mesh): 16 s on 16 vCPUs (Intel Xeon).", "r²SCAN+rVV10 single point (16 atoms, 4×4×4 k-mesh): 14 s on 16 vCPUs (AMD EPYC).", "Together these used 8.0 vCPU-minutes."]}}